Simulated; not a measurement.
{"formula": "LiPuO4", "space_group": "P2_1/c", "property": "band gap", "method": {"name": "HSE06, without phonons or spin–orbit coupling", "program": "our DFT code", "known_error": "We have no test on such magnets, and in our tests on four magnetic dioxides of actinides HSE06 missed the measured gap by 0.3 eV on average."}, "notes": ["HSE06's band edges were sought on its k-mesh, at points where the ground state's bands lie at or near their edges, and where its own levels pointed to a narrower gap. So a place that symmetry doesn't fix is usually taken from those bands, and is only rough.", "Spin–orbit coupling, which is left out, splits a partly filled f shell, and may change this gap markedly.", "Coordinates of k are in the reciprocal axes of the conventional cell.", "The remaining notes are on the crystal's structure and ground state.", "A partly filled 5f shell has several states in r²SCAN, and a calculation can end in one that is up to 0.1 eV per atom above the lowest, with another gap and another ranking of the magnetic orders.", "r²SCAN puts the filled 5f levels of plutonium too high and the empty ones too low, so the real gap may be much wider than r²SCAN's, as it was by 1.5 to 2 eV in our tests of three dioxides.", "r²SCAN can choose the wrong magnetic order, or give one to a crystal that really has none."], "caution": "The crystal's structure or ground state is in some doubt; see the notes after the results.", "structure": {"cell": {"a": 5.732, "b": 5.118, "c": 5.969, "beta": 117.72}, "sites": [["Li", "2a", 0, 0, 0], ["Pu", "2d", 0.5, 0, 0.5], ["O", "4e", 0.1907, 0.174, 0.3813], ["O", "4e", 0.3468, 0.6866, 0.6804]], "relaxed_in": "r²SCAN", "starting_structure": "a calculated one from the Alexandria database"}, "values": {"band_gap_eV": 3.2, "gap_type": "indirect", "valence_top_at": "near k = (0.32, 0.28, −0.3)", "conduction_bottom_at": "zone-boundary point k = (0.5, 0.5, −0.5)", "least_direct_gap_eV": 3.28, "least_direct_gap_at": "near k = (0.32, 0.28, −0.3)", "band_gap_with_spin_orbit_eV": null}, "ground_state": {"method": "r²SCAN", "program": "our DFT code", "energy_above_hull_meV_per_atom": 21, "band_gap_eV": 1.72, "band_gap_with_spin_orbit_eV": 1.15, "magnetic_order": "antiferromagnetic"}, "repeats": [{"of": "relaxation and ground state", "report": ["Where the record gives no value, any figure that this repeat has for it isn't a value either.", "VASP relaxed LiPuO₄ again in r²SCAN, from our DFT code's structure but with its own starting spins, with VASP's own PAW files and energies of the elements. Our DFT code's values are in brackets.", "It has space group P2_1/c, with a = 5.729 Å (5.732 Å), b = 5.114 Å (5.118 Å), c = 5.957 Å (5.969 Å), β = 117.44° (117.72°), and no atom shifted by more than 0.011 Å within the cell.", "Formation energy: −2.396 eV per atom (−2.366).", "Volume: 12.91 Å³ per atom (12.92).", "Gap in HSE06: 3.16 eV (3.20).", "Gap in r²SCAN: 1.72 eV (1.72).", "Net moment: 0.00 μB per formula unit (0.00).", "Largest site moment: 0.95 μB (0.96).", "In r²SCAN the two codes' formation energies differed by 0.02 to 0.12 eV per atom in over a third of the compounds of Ce and U to Cm that were tested. The cause may lie in their PAW files, or in f electrons that settle in different orbitals, which neither code searches for.", "Magnetism: antiferromagnetic, with no net moment. Spins are opposed in all of the Pu–Pu pairs at 3.93 Å and in none at 5.11 Å. The spins form alternating (001) layers, 2.6 Å apart. The moments within atomic spheres, whose radii are about 0.4 of each atom's shortest bond and so grow with it, are Pu ±0.95, O1 ±0.05, O2 ±0.04 μB.", "This is the lowest state found from 11 collinear starts. On the structure relaxed from parallel spins, rougher runs with fewer k-points give the states these energies in meV per Pu, by the share of Pu–Pu pairs that are opposed: this order (all at 3.93 Å, none at 5.11 Å, all at 5.70 Å and none at 5.73 Å), −5.0; all at 3.93 Å, none at 5.11 Å, none at 5.70 Å and all at 5.73 Å, −4.8; half at 3.93 Å, all at 5.11 Å, half at 5.70 Å and all at 5.73 Å, −4.0; half at 3.93 Å, none at 5.11 Å, half at 5.70 Å and none at 5.73 Å, −3.4; parallel, 0. With the full k-points, and relaxed only where that promised a gain, this state lies 5.0 meV per Pu below parallel spins. Relaxing this order promised next to no gain, so its structure is the one to which the parallel start relaxed. The list leaves out further states, from −2.1 up.", "For the gap, VASP ran HSE06 on a coarse k-mesh. Its gap is corrected by the change in our DFT code's from that mesh to the ground state's, which is under 0.01 eV."], "run_times": {"this_calculation": ["The learned potential PET-OMat, finite-difference Hessian to precondition DFT's relaxation (12 atoms): 12 s on 4 vCPUs (AMD EPYC).", "Our DFT code, HSE06 single point with band energies (12 atoms, 20 k-points, bands at 2 k-points, spin-polarised): 1.9 min on 16 vCPUs (Intel Xeon)."]}}], "notes_on_the_results": {"notes": ["HSE06 with spin–orbit coupling isn't set up here for magnets. The change that the coupling makes in r²SCAN would leave a gap of 2.62 eV, but what it does to this partly filled shell there needn't hold in HSE06.", "The remaining notes are on the crystal's structure and ground state.", "The ground state's moments on plutonium are the spins alone, without the orbital moments that spin–orbit coupling brings. The real moments on plutonium, and their order, may be quite different, or they may vanish."]}, "run_times": {"this_property": ["Our DFT code, HSE06 single point with band energies, 2 runs (12 atoms, 48 k-points, bands at 8 k-points, spin-polarised): 2.3 to 5.7 min each on 16 vCPUs.", "Our DFT code, PBEsol+U single point, 2 runs (12 atoms, 20 k-points, spin-polarised): 16 to 21 s each on 4 vCPUs (Intel Xeon).", "Our DFT code, PBEsol+U search for the lowest filling of the orbitals (12 atoms, 20 k-points, spin-polarised, light settings): 15 s on 4 vCPUs (Intel Xeon).", "Together these used 2.2 vCPU-hours."]}}